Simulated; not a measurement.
{"series": "decomposition of an adsorbed fragment, as the top layers change (reaction: BH* → B* + H*; crystal: Si; face: (001)-2×1; cover of the other sites: none; site: the two atoms of one dimer, bridged)", "what_changes": "the top layers", "about": "These values are gathered from the members' own records, and the series may have further members that aren't given here. A pair of members is compared in the methods that have both. The methods disagree on it if two put it in opposite orders, each by more than any stated margin, and it's otherwise too close to tell if one is within that margin. Signs are counted likewise. A percentage is null where the mean size is within the margin. Agreement between methods doesn't show that they're right.", "quantities": [{"quantity": "the barrier from the lowest earlier minimum on the surface to the saddle, in eV", "methods_and_checks": ["Plane-wave PAW DFT on slabs in the DFT code, with no zero-point terms. A learned potential proposed the structures, r²SCAN+rVV10 converged them, and any other method is a single point on those. This sort of step missed our check against measurements. Against a barrier that we estimated from the measured lifetime of SiH₃ on Si(001) and an assumed prefactor, with zero-point terms added and the lowest of our mechanisms, r²SCAN+rVV10 was 0.34 eV too low (36% of its size). On the same structures the error was 0.34 eV (37%) in HSE06-D3(BJ), 0.53 eV (56%) in rev-vdW-DF2, 0.40 eV (43%) in RPBE. RPBE has no dispersion term, so can put a state that dispersion binds, as it does a large adsorbed molecule, far too high. The methods' agreement is therefore also counted without it."], "members": [{"member": "the crystal's own, bridging the two atoms of one dimer (Si and Si)", "note": "Its own record lists a doubt.", "r²SCAN+rVV10": 1.71, "HSE06-D3(BJ)": 1.84, "rev-vdW-DF2": 1.63, "RPBE": 1.68}, {"member": "with its top layer of Ge, bridging the two atoms of one dimer (Ge and Ge)", "note": "Its own record lists a doubt.", "r²SCAN+rVV10": 1.73, "HSE06-D3(BJ)": 1.72, "rev-vdW-DF2": 1.52, "RPBE": 1.56}], "agreement": {"margin": 0.03, "all methods but RPBE": {"on_each_member's_sign": {"agree": 2, "disagree": 0}, "on_each_pair's_order": {"agree": 0, "disagree": 0, "too_close_to_tell": 1}}, "all methods": {"on_each_member's_sign": {"agree": 2, "disagree": 0}, "on_each_pair's_order": {"agree": 0, "disagree": 0, "too_close_to_tell": 1}}, "HSE06-D3(BJ) against r²SCAN+rVV10": {"on_each_member's_sign": {"agree": 2, "disagree": 0}, "on_each_pair's_order": {"agree": 0, "disagree": 0, "too_close_to_tell": 1}, "mean_difference": 0.06, "mean_absolute_difference_as_percent_of_the_mean_size": 4.1, "mean_absolute_difference_in_changes_between_members_as_percent_of_their_mean_size": null}, "rev-vdW-DF2 against r²SCAN+rVV10": {"on_each_member's_sign": {"agree": 2, "disagree": 0}, "on_each_pair's_order": {"agree": 0, "disagree": 0, "too_close_to_tell": 1}, "mean_difference": -0.145, "mean_absolute_difference_as_percent_of_the_mean_size": 8.4, "mean_absolute_difference_in_changes_between_members_as_percent_of_their_mean_size": null}, "RPBE against r²SCAN+rVV10": {"on_each_member's_sign": {"agree": 2, "disagree": 0}, "on_each_pair's_order": {"agree": 0, "disagree": 0, "too_close_to_tell": 1}, "mean_difference": -0.1, "mean_absolute_difference_as_percent_of_the_mean_size": 5.8, "mean_absolute_difference_in_changes_between_members_as_percent_of_their_mean_size": null}}}, {"quantity": "the largest rise on the whole way from the reactants to the products, any desorption included, in eV", "methods_and_checks": ["Plane-wave PAW DFT on slabs in the DFT code, with no zero-point terms. A learned potential proposed the structures, r²SCAN+rVV10 converged them, and any other method is a single point on those. This sort of step missed our check against measurements. Against a barrier that we estimated from the measured lifetime of SiH₃ on Si(001) and an assumed prefactor, with zero-point terms added and the lowest of our mechanisms, r²SCAN+rVV10 was 0.34 eV too low (36% of its size). On the same structures the error was 0.34 eV (37%) in HSE06-D3(BJ), 0.53 eV (56%) in rev-vdW-DF2, 0.40 eV (43%) in RPBE. RPBE has no dispersion term, so can put a state that dispersion binds, as it does a large adsorbed molecule, far too high. The methods' agreement is therefore also counted without it."], "members": [{"member": "the crystal's own, bridging the two atoms of one dimer (Si and Si)", "note": "Its own record lists a doubt.", "r²SCAN+rVV10": 1.71, "HSE06-D3(BJ)": 1.84, "rev-vdW-DF2": 1.63, "RPBE": 1.68}, {"member": "with its top layer of Ge, bridging the two atoms of one dimer (Ge and Ge)", "note": "Its own record lists a doubt.", "r²SCAN+rVV10": 1.73, "HSE06-D3(BJ)": 1.72, "rev-vdW-DF2": 1.52, "RPBE": 1.56}], "agreement": {"margin": 0.03, "all methods but RPBE": {"on_each_member's_sign": {"agree": 2, "disagree": 0}, "on_each_pair's_order": {"agree": 0, "disagree": 0, "too_close_to_tell": 1}}, "all methods": {"on_each_member's_sign": {"agree": 2, "disagree": 0}, "on_each_pair's_order": {"agree": 0, "disagree": 0, "too_close_to_tell": 1}}, "HSE06-D3(BJ) against r²SCAN+rVV10": {"on_each_member's_sign": {"agree": 2, "disagree": 0}, "on_each_pair's_order": {"agree": 0, "disagree": 0, "too_close_to_tell": 1}, "mean_difference": 0.06, "mean_absolute_difference_as_percent_of_the_mean_size": 4.1, "mean_absolute_difference_in_changes_between_members_as_percent_of_their_mean_size": null}, "rev-vdW-DF2 against r²SCAN+rVV10": {"on_each_member's_sign": {"agree": 2, "disagree": 0}, "on_each_pair's_order": {"agree": 0, "disagree": 0, "too_close_to_tell": 1}, "mean_difference": -0.145, "mean_absolute_difference_as_percent_of_the_mean_size": 8.4, "mean_absolute_difference_in_changes_between_members_as_percent_of_their_mean_size": null}, "RPBE against r²SCAN+rVV10": {"on_each_member's_sign": {"agree": 2, "disagree": 0}, "on_each_pair's_order": {"agree": 0, "disagree": 0, "too_close_to_tell": 1}, "mean_difference": -0.1, "mean_absolute_difference_as_percent_of_the_mean_size": 5.8, "mean_absolute_difference_in_changes_between_members_as_percent_of_their_mean_size": null}}}, {"quantity": "the reaction energy, in eV", "methods_and_checks": ["Plane-wave PAW DFT on slabs in the DFT code, with no zero-point terms. A learned potential proposed the structures, r²SCAN+rVV10 converged them, and any other method is a single point on those. This sort of step missed our check against measurements. Against a barrier that we estimated from the measured lifetime of SiH₃ on Si(001) and an assumed prefactor, with zero-point terms added and the lowest of our mechanisms, r²SCAN+rVV10 was 0.34 eV too low (36% of its size). On the same structures the error was 0.34 eV (37%) in HSE06-D3(BJ), 0.53 eV (56%) in rev-vdW-DF2, 0.40 eV (43%) in RPBE. RPBE has no dispersion term, so can put a state that dispersion binds, as it does a large adsorbed molecule, far too high. The methods' agreement is therefore also counted without it."], "members": [{"member": "the crystal's own, bridging the two atoms of one dimer (Si and Si)", "note": "Its own record lists a doubt.", "r²SCAN+rVV10": 0.07, "HSE06-D3(BJ)": 0.02, "rev-vdW-DF2": 0.18, "RPBE": 0.26}, {"member": "with its top layer of Ge, bridging the two atoms of one dimer (Ge and Ge)", "note": "Its own record lists a doubt. The program warned of one of its states in rev-vdW-DF2 and RPBE.", "r²SCAN+rVV10": -0.12, "HSE06-D3(BJ)": 0.0, "rev-vdW-DF2": 0.0, "RPBE": -0.04}], "agreement": {"margin": 0.03, "all methods but RPBE": {"on_each_member's_sign": {"agree": 0, "disagree": 0, "too_close_to_tell": 2}, "on_each_pair's_order": {"agree": 0, "disagree": 0, "too_close_to_tell": 1}}, "all methods": {"on_each_member's_sign": {"agree": 0, "disagree": 0, "too_close_to_tell": 2}, "on_each_pair's_order": {"agree": 0, "disagree": 0, "too_close_to_tell": 1}}, "HSE06-D3(BJ) against r²SCAN+rVV10": {"on_each_member's_sign": {"agree": 0, "disagree": 0, "too_close_to_tell": 2}, "on_each_pair's_order": {"agree": 0, "disagree": 0, "too_close_to_tell": 1}, "mean_difference": 0.035, "mean_absolute_difference_as_percent_of_the_mean_size": 89.5, "mean_absolute_difference_in_changes_between_members_as_percent_of_their_mean_size": 89.5}, "rev-vdW-DF2 against r²SCAN+rVV10": {"on_each_member's_sign": {"agree": 1, "disagree": 0, "too_close_to_tell": 1}, "on_each_pair's_order": {"agree": 1, "disagree": 0}, "mean_difference": 0.115, "mean_absolute_difference_as_percent_of_the_mean_size": 121.1, "mean_absolute_difference_in_changes_between_members_as_percent_of_their_mean_size": 5.3}, "RPBE against r²SCAN+rVV10": {"on_each_member's_sign": {"agree": 2, "disagree": 0}, "on_each_pair's_order": {"agree": 1, "disagree": 0}, "mean_difference": 0.135, "mean_absolute_difference_as_percent_of_the_mean_size": 142.1, "mean_absolute_difference_in_changes_between_members_as_percent_of_their_mean_size": 57.9}}}]}